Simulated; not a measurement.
{"formula": "LaSe2", "space_group": "P2_1/c", "property": "point defect", "of": {"defect": "As on Se's site", "site": ["Se", "4e", 0.4978, 0.6762, 0.384]}, "method": {"name": "r²SCAN+rVV10 supercell at one k-point, searched from several starting structures in PBEsol, corrected for its size, and set against HSE06's band edges", "program": "VASP 6.6.1, with our DFT code for the band edges and the permittivity, and pydefect 0.10.1 for the correction", "known_error": "Twenty-four acceptors' levels were 0.26 eV from measured ones on average, and mostly too deep; formation energies were 0.5 eV off for Schottky and Frenkel pairs, nearly all in halides, and a like calculation of neutral oxygen vacancies was 0.8 eV off."}, "notes": ["Only the nearest neighbours are listed, so longer bonds may be left out."], "caution": "Some of these results are doubtful; see the notes after them.", "structure": {"cell": {"a": 8.585, "b": 4.262, "c": 8.516, "beta": 90.16}, "sites": [["La", "4e", 0.2236, 0.2211, 0.3727], ["Se", "4e", 0.1344, 0.7418, 0.1253], ["Se", "4e", 0.4978, 0.6762, 0.384]], "relaxed_in": "r²SCAN+rVV10", "starting_structure": "a calculated one from the Materials Project"}, "values": {"host_band_gap_eV": 0.68, "stable_charges": [0, -1], "transition_levels": [{"charges": "0/-1", "above_valence_band_eV": 0.01, "below_conduction_band_eV": 0.67, "kind": "shallow acceptor"}], "formation_energy_with_fermi_level_at_valence_band_top_eV": {"0": 0.38, "-1": 0.38}, "formation_energy_with_fermi_level_in_mid_gap_eV": 0.04, "growth_for_these_energies": {"favours_the_defect": "most", "chemical_potentials_from_elements_at_0_K_eV": {"As": 0.0, "Se": -0.32}, "in_equilibrium_with": ["elemental As", "solid La₁₀Se₁₉ from the Materials Project"]}}, "ground_state": {"method": "r²SCAN+rVV10", "program": "our DFT code", "energy_above_hull_meV_per_atom": 0, "magnetic_order": "none"}, "notes_on_the_results": {"notes": ["Charges from +1 to −1 were calculated, in a supercell of 48 atoms whose images lie 12.0 Å apart. There, at one mean-value k-point, away from Γ, VASP relaxed nine defect structures with PBEsol, and then, with r²SCAN+rVV10, the best at each charge that the defect held. A relaxation stops, often at its first step in the second functional, once it is predicted to gain under 4 meV more in the first or 8 meV in the second, and that gain is counted. One that runs out of steps may have up to 50 meV left. The size correction (after Kumagai and Oba) uses a static permittivity of 17 to 41 by axis. Of two sites it is on the one that is lowest at a charge of −1, by 1.75 eV in PBEsol. Its other charges were started only there, and on another site its levels may differ.", "Aligned by the mean electrostatic potential, HSE06's valence-band top lies 0.18 eV below r²SCAN+rVV10's, and its conduction-band bottom 0.05 eV above r²SCAN+rVV10's, whose gap is 0.44 eV with the supercell's settings. Unless it is said below, a deep level stays put while those edges move, so its depth changes by that edge's shift.", "The level (0/−1) is shallow: no deeper state of its hole was found by a search that began in PBEsol, and a hydrogen-like model with a calculated band mass of 0.32 free-electron masses binds it by under 0.01 eV.", "At a charge of −1, it has 4 Se at 2.52 to 3.00 Å, where Se had 2 Se at 2.48 to 3.12 Å.", "Much of the conduction-band bottom lies on La, whose 4f levels r²SCAN+rVV10 misplaces, so the defect's levels are less sure than usual.", "With the Fermi level at the valence-band top, the formation energy is 1.14 eV at a charge of +1. By these runs that charge is never stable, and in a larger cell the defect may not keep it.", "With the Fermi level less than 0.29 eV below the conduction-band bottom its energy is below zero, so it would form until it had pushed the Fermi level back.", "The remaining notes are on the crystal's structure and ground state.", "In r²SCAN+rVV10, a gap as narrow as this crystal's is often half the real one, or less."]}, "run_times": {"this_property": ["Our DFT code, r²SCAN single point, 2 runs (12 atoms): 10 s (36 k-points) and 18 s (108 k-points) on 4 vCPUs (AMD EPYC).", "Our DFT code, r²SCAN single point with band energies (12 atoms, 72 k-points, bands at 147 k-points): 20 s on 16 vCPUs (AMD EPYC).", "Our DFT code, r²SCAN single point with band energies, 3 runs (12 atoms, 72 k-points): from 13 s (bands at 4 k-points) to 19 s (bands at 31 k-points) on 4 vCPUs (AMD EPYC), summing to 49 s.", "Our DFT code, HSE06 single point with band energies (12 atoms, 72 k-points, bands at 2 k-points): 6.6 min on 16 vCPUs (AMD EPYC).", "Our DFT code, r²SCAN DFPT Γ-point phonons, permittivity and Born charges with their ground state (12 atoms, 72 k-points, 270-point k-mesh for the density and further k-points of its own for the field's response): 4.4 min on 16 vCPUs (AMD EPYC).", "pydefect, finite-size charge corrections, 18 runs: 2 to 3 s each on 4 vCPUs, summing to 37 s.", "Its runs, timed or not, include those on the perfect crystal, and any on an element, but not those behind its hull of competing phases."]}}